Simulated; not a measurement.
{"formula": "AgSb2", "space_group": "P-3m1", "property": "electric field gradients and quadrupole couplings", "method": {"name": "r²SCAN+rVV10", "program": "dft", "known_error": "In our tests on 74 crystals, 83 quadrupole couplings of various elements lay typically 10% from the measured ones, and within 25% four times in five, though small ones can be far off."}, "notes": ["The gradients are for atoms at rest. Vzz is the tensor's principal value of largest size. A coupling is the size of eQVzz/h, for the isotope's tabulated quadrupole moment Q (Stone, IAEA, INDC(NDS)-0833, 2021).", "Spin–orbit coupling is left out, which can move the gradients at and beside Sb. In our tests it moved some heavy elements' by next to nothing, and Bi's in Bi₂Se₃ by over half."], "caution": "Some of these results are doubtful; see the notes after them.", "structure": {"cell": {"a": 4.105, "c": 5.175}, "sites": [["Ag", "1a", 0, 0, 0], ["Sb", "2d", "1/3", "2/3", 0.3256]], "relaxed_in": "r²SCAN+rVV10", "starting_structure": "a calculated one from the Alexandria database"}, "values": {"sites": {"Ag": {"Vzz_1e21_V_per_m2": -0.64, "asymmetry": 0.0}, "Sb": {"Vzz_1e21_V_per_m2": 0.78, "asymmetry": 0.0, "Vzz_axis": "along c", "isotope": "121Sb", "quadrupole_coupling_size_MHz": 10.2, "highest_NQR_line_MHz": 3.05}}}, "ground_state": {"method": "r²SCAN+rVV10", "program": "dft", "energy_above_hull_meV_per_atom": 119, "magnetic_order": "none"}, "notes_on_the_results": {"notes": ["At Sb, a coarser mesh of k-points changes the gradient by 8%.", "By Löwdin's projections, Sb's p orbital along the axis of Vzz holds 1.12 electrons, and the two across it 1.12 each on average. These counts move charge from anions to cations, so they compare only between sites with like neighbours, and to about 0.03 electron. In our tests an imbalance of under 0.2 electron followed the gradient poorly.", "At Ag, a coarser mesh of k-points may change the gradient by up to a quarter, or by 0.04 × 10²¹ V/m² where it is small.", "The remaining notes are on the crystal's structure and ground state.", "Another structure of this formula, one built by analogy with a form of AgP₂, in space group P2_1/c, lies 29 meV per atom below the crystal."]}, "run_times": {"this_property": ["r²SCAN+rVV10 single point with electric field gradients, 2 runs (3 atoms): 9 s (6,174 k-points) and 14 s (13,122 k-points) on 16 vCPUs (Intel Xeon).", "r²SCAN+rVV10 single point (3 atoms, 3,328 k-points): 35 s on 4 vCPUs (Intel Xeon).", "Together these used 8.5 vCPU-minutes."]}}